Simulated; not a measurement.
{"formula": "GdAg2", "space_group": "I4/mmm", "property": "relaxed structure and ground state", "method": {"name": "PBEsol", "program": "VASP 6.6.1", "in_general": "The crystal is relaxed with density functional theory in VASP, a plane-wave PAW code, using PBEsol, a GGA functional, with spin. DFT starts from a learned potential's guess (PET-MAD or PET-OMat) where that lies near the starting structure, and from the starting structure too where the guess goes far. A few collinear magnetic orders are tried wherever a moment survives, and the relaxation keeps the starting symmetry unless such an order lowers it. All this is at 0 K, for perfectly ordered crystals, without zero-point energy, spin–orbit coupling, a Hubbard U or long-range dispersion forces. VASP gives the energies, forces and stresses, and our own optimiser moves the atoms and the cell, with the stress corrected for the finite cutoff."}, "structure": {"cell": {"a": 3.697, "c": 9.225}, "sites": [["Gd", "2a", 0, 0, 0], ["Ag", "4e", 0, 0, 0.327]], "relaxed_in": "PBEsol", "starting_structure": "a measured one from the Crystallography Open Database", "before_relaxation": {"space_group": "I4/mmm", "cell": {"a": 3.743, "c": 9.352}, "sites": [["Gd", "2a", 0, 0, 0], ["Ag", "4e", 0, 0, 0.327]]}}, "values": {"volume_Å3_per_atom": 21.01, "density_g_per_cm3": 9.83, "formation_energy_eV_per_atom": -0.292, "band_gap_eV": 0.0, "magnetic_order": "antiferromagnetic", "net_spin_moment_μB_per_formula_unit": 0.0, "largest_atomic_spin_moment_μB": 6.99}, "measured": ["Measured at an unlisted temperature: a = 3.743 Å and c = 9.352 Å (Gignoux et al., Journal of Magnetism and Magnetic Materials, 1991; COD 1509804). The relaxed volume is 3.8% smaller. In the measured cell, the relaxed fractional coordinates put every atom within 0.01 Å of its measured place."], "notes_on_the_results": {"notes": ["Relaxed GdAg₂: space group I4/mmm, 3 atoms in the primitive cell, 21.01 Å³ per atom, 9.83 g/cm³", "Neighbours: Gd has 10 Ag (2 at 3.02 and 8 at 3.06 Å) and 4 Gd at 3.70 Å. Ag has 5 Ag (4 at 2.97 and 1 at 3.19 Å) and 5 Gd (1 at 3.02 and 4 at 3.06 Å).", "Formation energy: −0.292 eV per atom, from hcp Gd (space group P6_3/mmc, antiferromagnetic in PBEsol, unlike the real metal) and fcc Ag (space group Fm-3m).", "Magnetism: antiferromagnetic, with no net moment. Spins are opposed in all of the Gd–Gd pairs at 3.70 Å and in none at 5.23 Å. The spins form alternating (110) layers, 2.6 Å apart. The moments within atomic spheres, whose radii are about 0.4 of each atom's shortest bond and so grow with it, are Gd ±6.99 μB.", "This is the lowest state found from five collinear starts. On the structure relaxed from parallel spins, rougher runs with fewer k-points give the states these energies in meV per Gd, by the share of Gd–Gd pairs that are opposed: this order (all at 3.70 Å and half at 5.30 Å), −6.6; half at 3.70 Å and half at 5.30 Å, −6.1; half at 3.70 Å and 1/4 at 5.30 Å, −4.7; none at 3.70 Å and all at 5.30 Å, −1.1; parallel, 0. With the full k-points, and relaxed only where that promised a gain, this state lies 7.9 meV per Gd below parallel spins. This order promised next to none, so its structure is the one to which the parallel start relaxed.", "Band gap (PBEsol): none, so it is a metal. The density of states at the Fermi level, averaged over about 0.1 eV, is 0.49 per eV per atom."]}, "run_times": {"this_calculation": ["VASP, PBEsol single point, 10 runs (spin-polarised): from 28 s (3 atoms, 75 k-points, light settings) to 7.8 min (6 atoms, 800 k-points) on 16 vCPUs, summing to 20 min.", "The learned potential PET-OMat, finite-difference Hessian to precondition DFT's relaxation, 2 runs (3 atoms): 7 to 10 s each on 4 vCPUs (Intel Xeon).", "VASP, PBEsol relaxation, 2 runs (3 atoms, spin-polarised): 97 s (288 k-points, 4 steps) and 5.5 min (1,600 k-points, 3 steps) on 16 vCPUs.", "VASP, PBEsol single point with band energies (6 atoms, 800 k-points, bands at 166 k-points, spin-polarised): 14 min on 16 vCPUs (AMD EPYC).", "Together these used 11 vCPU-hours."]}}